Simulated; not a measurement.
{"subject": "Diffusion of one Ru adatom on Ir(111) with a quarter monolayer of I", "series": ["Adatoms on Ir(111) with a quarter monolayer of I, in which the adatom changes", "Ru adatoms on Ir(111), with a quarter monolayer of an adsorbate, in which the adsorbate changes"], "substrate": "The cell has Ir₆₄I₄ and one adatom, in 10.84 × 10.84 Å at 60°, and is 24.1 Å high. It was cut from the fcc crystal (a = 3.834 Å in r²SCAN+rVV10), with close-packed rows along x, and its lowest 32 atoms are held. The added element's arrangement is a chosen model, p(2×2) and begun in the fcc hollows, and wasn't compared with others, such as mixed, clustered or misfitted ones. The clean slab was relaxed in each semilocal method, also from one random shake, which found nothing lower by over 0.02 eV. No other reconstruction was tried, whatever the real face does.", "method": {"r²SCAN+rVV10": "Plane-wave PAW in the DFT code, with a cutoff of 570 eV (the middle of a smooth one), 3 × 3 k-points centred on Γ, Gaussian smearing of 0.15 eV extrapolated to zero, and a dipole correction. Spin is collinear, with a free moment. Each site and saddle is converged to 0.03 eV/Å on DFT's own forces, and each saddle's DFT curvature along its path is negative or nearly zero, unless a doubt says otherwise. Forces had an SCF tolerance of 1e-6 eV an atom, which is looser than the default. Each energy had the default, and the program's search for lower electronic states. In a magnetic slab that search keeps the order of the slab's moments.", "PBEsol": "Converged in the same way at its own lattice constant (-0.1%), with a cutoff of 420 eV. r²SCAN+rVV10's points didn't give its barriers, so it had a search of its own, from those paths.", "RPBE": "Converged in the same way at its own lattice constant (+1.4%), with a cutoff of 420 eV. r²SCAN+rVV10's points didn't give its barriers, so it had a search of its own, from those paths.", "search": "The learned potential PET-MAD-S v1.6.0 and then PET-OMat-S v1.0.0, corrected to this case's 281 r²SCAN+rVV10 points, proposed the structures. From 10 unlike places it found 36 sites and traced 204 paths between sites. Exchange with the surface's atoms isn't covered. Every energy here is DFT's, but which sites a saddle joins, and the stability of each point in other directions, rest on that corrected potential.", "left_out": "The energies have no zero-point or thermal part, and no spin–orbit coupling. The cell is neutral, and the surface has no defects but those named."}, "known_errors": ["No measurement on a strained, capped, alloyed or partly covered metal was compared. Against 87 measured barriers on flat faces, mostly of metals, r²SCAN+rVV10's median error is 26% (0.08 eV), more often too high than too low, which misses our mark of 20%. Between cases that share an adatom or a substrate and differ by over 0.1 eV, it has the right order in 169 of 186 pairs, with a mean error of 47% of the mean difference. The measurements have errors too, and those of different laboratories sometimes differ severalfold. On the 67 that all three have, the median errors are 25% in r²SCAN+rVV10, 26% in PBEsol and 19% in RPBE.", "Against 26 measured adsorption energies of metal atoms, nearly all on metals, r²SCAN+rVV10's median error is 26% (0.53 eV; always guessing the measured median gives 15%), and it binds too strongly in 21. That misses our mark of 10%.", "A harder search from other starts, begun on another potential, was made for 24 random cases of this sort. It changed none of 31 barriers by over 0.03 eV, and 2 more had a value in only one of the searches. Rearranged structures are only met by chance, and it met one over 0.1 eV below the usual search's lowest in 1 of those cases. In one its lowest site was 1.6 eV (20%) higher.", "In 15 random cases on flat metals, two more layers with a finer k-mesh and more vacuum changed barriers by a mean of 0.01 eV (2% of their mean size) and at most 0.03 eV, and adsorption energies by a mean of 0.04 eV (1% or less of their mean size) and at most 0.14 eV. In 1 case the larger cell gave no barrier. In one more the two cells' lowest sites were unlike structures, 2.8 eV apart.", "In 11 random cases on flat metals, a wider cell changed barriers by a mean of 0.01 eV (3% of their mean size) and at most 0.07 eV, and adsorption energies by a mean of 0.04 eV (1% of their mean size) and at most 0.11 eV. In one more the two cells' lowest sites were unlike structures, 1.1 eV apart."], "meanings": "An adsorption energy is from the clean slab and the free atom, and is negative where the atom binds. A barrier for hopping is the highest saddle on the lowest route that was found from the adatom's lowest site to a copy of it, less that site's energy. A structure counts as rearranged, and not as a site, if an atom of the slab has left its place, or if the adatom lies over 2 Å below where it would touch the slab from above (by covalent radii). The capping I isn't counted in that height, so a site may lie between the caps or under them. At a site the I may have moved to the next hollow, but not off the slab.", "doubts": ["Some of these results are doubtful; see the notes after them."], "energies_eV": {"barrier for hopping, in the easiest direction": {"r²SCAN+rVV10": 0.282, "PBEsol": 0.353, "RPBE": 0.368}, "adsorption energy": {"r²SCAN+rVV10": -5.23, "PBEsol": -6.149, "RPBE": -4.738}}, "agreement_between_methods": ["The barrier for hopping spans 0.086 eV among these 3 methods, or 26% of their mean size.", "The adsorption energy spans 1.411 eV among these 3 methods, or 26% of their mean size.", "They agree on the sign of each energy that more than one of them gives."], "routes_in_r²SCAN+rVV10": {"barrier for hopping, in the easiest direction": "Routes of this height span the whole plane. On the corrected potential one of them has 20 moves, of 0.3, 0.4, 0.1, 0.2, 0.2, 2.3, 0.2, 0.2, 0.1, 0.4, 0.3, 0.1, 0.3, 0.1, 0.3, 0.0, 0.3, 0.1, 0.3 and 0.0 Å, and advances by (-2.7, 4.7) Å. A move of under 0.3 Å is the surface's own rearrangement, such as a dimer's flip. At its highest saddle it is mostly the surface's atoms that move."}, "sites_and_saddles_in_r²SCAN+rVV10": {"lowest site": {"nearest_neighbours_A": "2 Ir at 2.38, 1 I at 2.56, 1 I at 2.57", "height_over_the_clean_slab's_outermost_atom_A": -0.36, "most_displaced_atom_of_the_slab": "I, by 1.59 Å, with its neighbours 1 Ru at 2.57, 1 Ir at 2.72 Å", "adatom's_Bader_charge_e": 0.32, "adatom's_Hirshfeld_moment_muB": 0.0, "change_in_the_work_function_eV": 0.26, "atoms_around_the_adatom_A": "Ru 0.00 0.00 0.00; Ir -0.77 1.27 -1.86; Ir 0.74 -1.31 -1.85; I -2.11 -1.08 0.95; I 2.14 1.08 0.95; Ir 2.06 1.16 -1.76; Ir -2.05 -1.18 -1.76; Ir 0.66 3.51 -1.88; Ir -0.67 -3.52 -1.88; Ir 3.40 -1.20 -1.92; Ir -3.42 1.17 -1.91; Ir 0.69 0.39 -4.05"}, "saddle of the hop": {"energy_over_the_lowest_site_eV": 0.282, "nearest_neighbours_A": "1 Ir at 2.43, 1 Ir at 2.45, 1 I at 2.62, 1 I at 2.63, 1 Ir at 2.85", "height_over_the_clean_slab's_outermost_atom_A": -0.26, "most_displaced_atom_of_the_slab": "I, by 2.82 Å, with its neighbours 1 Ru at 2.62, 1 Ir at 2.78 Å", "adatom's_Bader_charge_e": 0.36, "adatom's_Hirshfeld_moment_muB": 1.45, "cell's_moment_muB": 2.73, "change_in_the_work_function_eV": 0.24, "adatom's_rough_share_of_the_motion_along_the_path": 0.05, "atoms_around_the_adatom_A": "Ru 0.00 0.00 0.00; Ir 1.43 -0.22 -1.96; Ir -1.41 -0.22 -1.98; I -0.54 -2.43 0.81; I 0.88 2.39 0.67; Ir 0.00 2.12 -1.90; Ir -0.04 -2.57 -1.92; Ir -2.72 2.13 -1.98; Ir 2.73 2.14 -2.00"}, "other site 1": {"energy_over_the_lowest_site_eV": 0.052, "nearest_neighbours_A": "1 Ir at 2.38, 1 Ir at 2.39, 1 I at 2.57, 1 I at 2.58", "height_over_the_clean_slab's_outermost_atom_A": -0.34, "most_displaced_atom_of_the_slab": "I, by 1.58 Å, with its neighbours 1 Ru at 2.58, 1 Ir at 2.72 Å", "adatom's_Bader_charge_e": 0.32, "adatom's_Hirshfeld_moment_muB": 0.0, "change_in_the_work_function_eV": 0.24, "atoms_around_the_adatom_A": "Ru 0.00 0.00 0.00; Ir 0.75 -1.27 -1.87; Ir -0.74 1.26 -1.89; I -2.13 -1.07 0.94; I 2.14 1.09 0.93; Ir -2.04 -1.15 -1.79; Ir 2.07 1.19 -1.78; Ir -0.66 -3.49 -1.90; Ir 0.71 3.54 -1.91; Ir -3.41 1.19 -1.93; Ir 3.42 -1.16 -1.94; Ir 0.71 0.42 -4.08"}, "other site 2": {"energy_over_the_lowest_site_eV": 0.067, "nearest_neighbours_A": "1 Ir at 2.43, 2 Ir at 2.62, 2 I at 2.70", "height_over_the_clean_slab's_outermost_atom_A": -0.23, "most_displaced_atom_of_the_slab": "I, by 1.26 Å, with its neighbours 1 Ru at 2.70, 1 Ir at 2.73 Å", "adatom's_Bader_charge_e": 0.42, "adatom's_Hirshfeld_moment_muB": 1.93, "cell's_moment_muB": 2.65, "change_in_the_work_function_eV": 0.28, "atoms_around_the_adatom_A": "Ru 0.00 0.00 0.00; Ir 0.00 1.37 -2.01; Ir 1.35 -1.04 -1.98; Ir -1.35 -1.04 -1.98; I 2.44 0.90 0.73; I -2.44 0.90 0.73; Ir 2.74 1.33 -1.95; Ir -2.74 1.33 -1.95; Ir 0.00 -3.34 -1.99"}, "other site 3": {"energy_over_the_lowest_site_eV": 0.09, "nearest_neighbours_A": "2 Ir at 2.57, 1 Ir at 2.61, 1 I at 2.72, 2 I at 2.76", "height_over_the_clean_slab's_outermost_atom_A": -0.2, "most_displaced_atom_of_the_slab": "I, by 1.80 Å, with its neighbours 1 Ir at 2.69, 1 Ru at 2.76 Å", "adatom's_Bader_charge_e": 0.45, "adatom's_Hirshfeld_moment_muB": 1.87, "cell's_moment_muB": 2.82, "change_in_the_work_function_eV": 0.52, "atoms_around_the_adatom_A": "Ru 0.00 0.00 0.00; Ir 1.34 0.80 -2.04; Ir -0.02 -1.56 -2.04; Ir -1.39 0.80 -2.05; I 2.28 -1.32 0.68; I -0.18 2.67 0.67; I -2.41 -1.18 0.67; Ir 2.71 -1.57 -1.97; Ir -0.04 3.17 -1.97; Ir -2.77 -1.55 -1.97"}}, "in_the_other_searches": {"PBEsol": {"lowest site": {"nearest_neighbours_A": "2 Ir at 2.38, 1 I at 2.54, 1 I at 2.55", "size_of_the_adatom's_moment_muB": 0.0}, "saddle of the easiest hop": {"nearest_neighbours_A": "1 Ir at 2.49, 1 I at 2.56, 1 I at 2.57, 2 Ir at 2.64", "size_of_the_adatom's_moment_muB": 0.54}}, "RPBE": {"lowest site": {"nearest_neighbours_A": "1 Ir at 2.41, 1 Ir at 2.42, 1 I at 2.59, 1 I at 2.60", "size_of_the_adatom's_moment_muB": 0.0}, "saddle of the easiest hop": {"nearest_neighbours_A": "1 Ir at 2.49, 1 Ir at 2.66, 1 I at 2.67, 1 Ir at 2.69, 1 I at 2.69", "size_of_the_adatom's_moment_muB": 1.41}}}, "clean_surface": {"work_function_eV": {"r²SCAN+rVV10": 4.22, "PBEsol": 4.06, "RPBE": 4.12}, "largest_Hirshfeld_moment_of_an_atom_muB": {"r²SCAN+rVV10": 0.29, "PBEsol": 0.0, "RPBE": 0.0}}, "free_atom": {"moment_muB": {"r²SCAN+rVV10": 4.0, "PBEsol": 4.0, "RPBE": 4.0}}, "notes_on_the_results": {"doubts": ["The search in r²SCAN+rVV10 and PBEsol ended with a site or path that DFT hadn't converged and that might change a barrier.", "The search in r²SCAN+rVV10 and PBEsol stopped at its limit of paths or time, with rival routes untraced, so a barrier may be too high, and the direction that is called the easiest is only the easiest that was found.", "PBEsol converged on a lower saddle than the one given, which the search's last paths don't include, so it may have missed a lower route.", "RPBE converged on a lower saddle than the one given, which the search's last paths don't include, so it may have missed a lower route.", "The search met a structure in which the atom has gone beneath the surface, or displaced or reacted with its atoms, and which is 0.04 eV lower in RPBE. So any barriers are those of a metastable adatom, and the barrier to that structure, which wasn't calculated, may be lower.", "In PBEsol and RPBE a path between sites that is lower than the hop leads down into a rearranged structure, on the corrected potential. It wasn't counted as a hop, so the atom may well sink or react before it hops, and no rates are given.", "The clean slab is magnetic in r²SCAN+rVV10 (up to 0.29 μB on an atom), but not in PBEsol and RPBE. That magnetism may be an error of the functional, which its values then carry."]}, "run_times": ["r²SCAN+rVV10 relaxation of a bulk metal in the DFT code (1 atoms): 12 s on 8 vCPUs (AMD EPYC).", "r²SCAN+rVV10 relaxation of a clean slab (68 atoms): 824 s on 16 vCPUs (AMD EPYC).", "search for sites and paths on the learned potential PET-MAD-S v1.6.0 (69 atoms): 898 s on 8 vCPUs (Intel Xeon).", "r²SCAN+rVV10 single points that steer the search in the DFT code, 85 runs (69 atoms): 138 to 1,396 s each on 16 vCPUs (AMD EPYC, AMD EPYC 9755, Intel Xeon, Intel Xeon 6975P-C, Intel Xeon Platinum 8175M, Intel Xeon Platinum 8488C).", "search for sites and paths on the learned potential PET-OMat-S v1.0.0, corrected to the DFT points so far, 37 runs (69 atoms): 1,104 to 6,221 s each on 16 vCPUs (AMD EPYC, Intel Xeon).", "r²SCAN+rVV10 points that settle a minimum, and its search for lower states, in the DFT code, 11 runs (69 atoms): 686 to 2,514 s each on 16 vCPUs (AMD EPYC, Intel Xeon, Intel Xeon 6975P-C).", "r²SCAN+rVV10 points that settle a saddle, and its search for lower states, in the DFT code, 21 runs (69 atoms): 480 to 4,298 s each on 16 vCPUs (AMD EPYC, AMD EPYC 9755, Intel Xeon).", "r²SCAN+rVV10 single point of a clean slab, with the search for lower states, in the DFT code (68 atoms): 1,442 s on 16 vCPUs (Intel Xeon).", "r²SCAN+rVV10 states of a free atom in the DFT code (1 atoms): 60 s on 8 vCPUs (AMD EPYC).", "PBEsol relaxation of a bulk metal in the DFT code (1 atoms): 8 s on 8 vCPUs (AMD EPYC).", "PBEsol relaxation of a clean slab, 2 runs (68 atoms): 41 to 474 s each on 16 vCPUs (Intel Xeon, Intel Xeon 6975P-C).", "PBEsol single point of a clean slab, with the search for lower states, in the DFT code (68 atoms): 352 s on 16 vCPUs (AMD EPYC).", "PBEsol states of a free atom in the DFT code (1 atoms): 14 s on 8 vCPUs (AMD EPYC).", "PBEsol points that settle a saddle, and its search for lower states, in the DFT code, 3 runs (69 atoms): 664 to 1,233 s each on 16 vCPUs (AMD EPYC 9755, Intel Xeon 6975P-C).", "PBEsol points that settle a minimum, and its search for lower states, in the DFT code, 3 runs (69 atoms): 576 to 887 s each on 16 vCPUs (AMD EPYC 9755).", "PBEsol single points that steer the search in the DFT code, 12 runs (69 atoms): 224 to 399 s each on 16 vCPUs (AMD EPYC 9755, Intel Xeon 6975P-C).", "PBEsol single points that steer the search in the DFT code, 51 runs (69 atoms): 14 to 27 s each on one H100.", "PBEsol points that settle a saddle, and its search for lower states, in the DFT code, 15 runs (69 atoms): 38 to 70 s each on one H100.", "PBEsol points that settle a minimum, and its search for lower states, in the DFT code, 4 runs (69 atoms): 39 to 78 s each on one H100.", "RPBE relaxation of a bulk metal in the DFT code (1 atoms): 9 s on 8 vCPUs (AMD EPYC).", "RPBE relaxation of a clean slab, 2 runs (68 atoms): 37 to 533 s each on 16 vCPUs (AMD EPYC, Intel Xeon).", "RPBE single point of a clean slab, with the search for lower states, in the DFT code (68 atoms): 428 s on 16 vCPUs (Intel Xeon 6975P-C).", "RPBE states of a free atom in the DFT code (1 atoms): 16 s on 8 vCPUs (AMD EPYC).", "RPBE points that settle a saddle, and its search for lower states, in the DFT code, 3 runs (69 atoms): 649 to 2,674 s each on 16 vCPUs (AMD EPYC 9755, Intel Xeon 6975P-C, Intel Xeon Platinum 8488C).", "RPBE points that settle a minimum, and its search for lower states, in the DFT code, 3 runs (69 atoms): 598 to 910 s each on 16 vCPUs (AMD EPYC 9755, Intel Xeon Platinum 8488C).", "RPBE single points that steer the search in the DFT code, 73 runs (69 atoms): 11 to 23 s each on one H100.", "RPBE points that settle a saddle, and its search for lower states, in the DFT code, 8 runs (69 atoms): 43 to 84 s each on one H100.", "RPBE points that settle a minimum, and its search for lower states, in the DFT code, 7 runs (69 atoms): 35 to 72 s each on one H100."]}